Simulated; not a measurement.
{"formula": "SrScPt2Cu", "space_group": "I-4m2", "property": "relaxed structure and formation energy", "method": {"name": "r²SCAN", "program": "our DFT code", "known_error": "On alloys and other crystals with few anions or none in our tests, it missed measured formation enthalpies by 0.05 eV per atom and volumes by 1.5% on average. Its competing phases and elements may have used any of our builds. Put on one zero, their energies agreed within 0.13 meV per atom in nine of ten, but about one magnetic run in fifty ended in another state."}, "notes": ["A learned potential took the relaxation's first steps, and DFT finished it. No distortion of lower symmetry was looked for, except any that an order of spins or orbitals brings, so the crystal may be unstable against one.", "The values with spin–orbit coupling rest on a further run, with no atom moved. All the others leave it out. In our tests on six compounds, our DFT code and VASP differed by 0.01 eV per atom on average in the coupling's effect on the formation energy.", "The hull is built from a list of measured and predicted phases of these elements, in the same method. Most of those were relaxed by a learned potential and then loosely by DFT, which in a few left the potential's cell as it was.", "In our tests the cohesive energies of 22 transition metals missed by 0.4 eV per atom on average, and a compound carries its elements' errors in proportion.", "The states at the Fermi level are averaged over about 0.1 eV.", "Our list of phases has no other structure of this formula, so none was compared."], "values": {"formation_energy_eV_per_atom": -0.826, "energy_above_hull_meV_per_atom": 63, "cohesive_energy_eV_per_atom": 5.04, "band_gap_eV": 0.0, "states_at_fermi_level_per_eV_per_atom": 0.51, "unenhanced_sommerfeld_coefficient_mJ_per_K2_per_mol_of_atoms": 1.19, "density_g_per_cm3": 9.46, "volume_Å3_per_atom": 20.58, "magnetic_order": "none", "formation_energy_with_spin_orbit_eV_per_atom": -0.793, "band_gap_with_spin_orbit_eV": 0.0, "states_at_fermi_level_with_spin_orbit_per_eV_per_atom": 0.45, "dimensions_of_bonding": 3, "is_polar": false, "nearest_neighbours_Å": {"Pt–Cu": 2.65, "Sc–Pt": 2.65, "Sr–Pt": 3.22}, "neighbours": {"Sr": "8 Pt at 3.22 Å, 4 Sc at 3.65 Å and 4 Cu at 3.65 Å", "Sc": "4 Pt at 2.65 Å, 4 Cu at 2.93 Å and 4 Sr at 3.65 Å", "Pt": "2 Sc at 2.65 Å, 2 Cu at 2.65 Å, 1 Pt at 2.69 Å and 4 Sr at 3.22 Å", "Cu": "4 Pt at 2.65 Å, 4 Sc at 2.93 Å and 4 Sr at 3.65 Å"}, "lowest_mixture_of_other_formulas": [{"formula": "Sr2Pt2Cu", "space_group": "Immm", "share_of_atoms": 0.5, "formation_energy_eV_per_atom": -0.723, "structure_is_from": "Alexandria"}, {"formula": "ScPt", "space_group": "Cmcm", "share_of_atoms": 0.4, "formation_energy_eV_per_atom": -1.32, "structure_is_from": "OQMD"}, {"formula": "Cu", "share_of_atoms": 0.1}], "energy_above_that_mixture_meV_per_atom": 63}, "structure": {"cell": {"a": 4.139, "c": 12.016}, "sites": [["Sr", "2a", 0, 0, 0], ["Sc", "2c", 0, 0.5, 0.25], ["Pt", "4e", 0, 0, 0.3881], ["Cu", "2d", 0, 0.5, 0.75]], "relaxed_in": "r²SCAN", "before_relaxation": {"source": "a calculated one from the Alexandria database", "space_group": "I-4m2", "cell": {"a": 4.168, "c": 12.145}, "sites": [["Sr", "2a", 0, 0, 0], ["Sc", "2c", 0, 0.5, 0.25], ["Pt", "4e", 0, 0, 0.3883], ["Cu", "2d", 0, 0.5, 0.75]]}}, "notes_on_the_results": {"notes": ["The formation energy is relative to fcc Sr (ferromagnetic in r²SCAN, unlike the real metal; the moments lower that metal by about 8 meV per Sr atom), hcp Sc (ferromagnetic in r²SCAN, unlike the real metal; the moments lower that metal by about 40 meV per Sc atom), fcc Pt and fcc Cu.", "The ScPt in the mixture lies 15 meV per atom below a measured form, which is in space group Pm-3m (COD 1523662).", "No lower state came from starting with parallel or opposed spins."]}, "run_times": {"relaxation_and_ground_state": ["The learned potential PET-MAD, first guess at the structure, which DFT may not use (5 atoms): 16 s on 4 vCPUs (Intel Xeon).", "Our DFT code, r²SCAN single point, 8 runs: from 7 s (5 atoms, 288 k-points, light settings) to 25 s (10 atoms, 144 k-points, spin-polarised, light settings) on 4 vCPUs (AMD EPYC), summing to 1.8 min.", "Our DFT code, r²SCAN single point (10 atoms, 144 k-points, spin-polarised, light settings): 15 s on 16 vCPUs (AMD EPYC).", "Our DFT code, r²SCAN relaxation (5 atoms, 400 k-points, 4 steps): 14 s on 4 vCPUs (AMD EPYC).", "Our DFT code, r²SCAN single point with band energies (5 atoms, 512 k-points, bands at 187 k-points): 24 s on 4 vCPUs (AMD EPYC).", "Our DFT code, r²SCAN single point with density of states (5 atoms, 243 k-points, 1,944-point k-mesh for the density of states): 19 s on 4 vCPUs (AMD EPYC).", "Our DFT code, r²SCAN+SOC single point with density of states (5 atoms, 243 k-points, 1,944-point k-mesh for the density of states): 19 s on 16 vCPUs (AMD EPYC).", "Together these used 21 vCPU-minutes."]}}